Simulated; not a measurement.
{"formula": "Mg2Si2AsP3", "space_group": "C2", "property": "band gap under pressure", "method": {"name": "r²SCAN, from cells of slightly less and more volume with the shape and atoms relaxed, at 0 K", "program": "dft", "known_error": "In our tests of r²SCAN on nine mostly stiff crystals without moments, the gap's dE/d ln V was on average 1.0 eV from the measured one and its dE/dP 7 meV per GPa, though a soft crystal's error per GPa can be many times that."}, "notes": ["The remaining notes are on the crystal's structure and ground state.", "The gap in r²SCAN is typically 20 to 30% too narrow, by our tests."], "structure": {"cell": {"a": 11.772, "b": 5.751, "c": 5.789, "beta": 118.86}, "sites": [["Mg", "4c", 0.129, 0, 0.8723], ["Si", "4c", 0.127, 0.512, 0.3821], ["As", "2a", 0, 0.2939, 0], ["P", "2b", 0, 0.7171, 0.5], ["P", "4c", 0.2502, 0.2594, 0.7063]], "relaxed_in": "r²SCAN", "starting_structure": "a calculated one from the Open Quantum Materials Database"}, "values": {"gap_slope_with_pressure_meV_per_GPa": -42.1, "gap_slope_with_log_volume_eV": 3.15, "least_direct_gap_slope_with_log_volume_eV": 3.15, "hydrostatic_bulk_modulus_GPa": 74.7}, "ground_state": {"method": "r²SCAN", "program": "dft", "energy_above_hull_meV_per_atom": 3, "band_gap_eV": 1.57, "magnetic_order": "none"}, "notes_on_the_results": {"notes": ["With 2% less and more volume (steps of 0.02 in ln V), and the shape and atoms relaxed, the pressure changes by +1.55 and −1.44 GPa, which is a bulk modulus of 74.7 GPa. Each 1% of volume changes a by 0.45%, b by 0.24% and c by 0.24%, and the angles too.", "The r²SCAN gap changes by −64 meV when squeezed and by +62 meV when stretched, so dE/d ln V is 3.15 eV and dE/dP is −42.1 meV per GPa.", "The gap stays direct, so the least direct gap has nearly the same slope."]}, "run_times": {"this_property": ["r²SCAN relaxation in a fixed cell, 7 runs (8 atoms, 245 k-points): from 7 s (1 step) to 35 s (4 steps) on 16 vCPUs (AMD EPYC), summing to 2.2 min.", "r²SCAN single point with band energies, 3 runs (8 atoms, 60 k-points, bands at 64 k-points): 9 to 22 s each on 4 vCPUs, summing to 51 s.", "Together these used 39 vCPU-minutes."]}}